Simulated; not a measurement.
{"material": "amorphous Ta₀.₈Nb₀.₂O₁.₅₂N₀.₆₅ on monolayer MoS₂", "family": "amorphous insulators on monolayer channels", "design": {"channel": "MoS2", "host": "Ta", "guest": "Nb", "share": 0.2, "nitrogen": 0.3}, "what": "one periodic stack of amorphous Ta₀.₈Nb₀.₂O₁.₅₂N₀.₆₅ and monolayer MoS₂, with two interfaces", "formula": "Mo12Nb7Ta28H8N23O57S24", "method": "A stack is periodic, with one perfect trigonal prismatic sheet of 12 formula units between the two faces of a film of the insulator. The film was melted and quenched alone by the learned potential PET-MAD, with every mass set to 25 u, and four hydrogens on each face, which extra anions balance (two H₂O in an oxide). Restraints kept it within 21 Å, the anions apart, and each hydrogen on an anion near its face. That potential, with D3's dispersion, laid the sheet on the film and set the stack's height. Then r²SCAN+rVV10 relaxed its atoms for up to about eight steps at Γ, and r²SCAN at one other k-point lined up the sheet and the film's middle by the potentials at their atoms. The insulator's edges are medians over 6 cells of the glass alone, which PET-MAD quenched and r²SCAN relaxed. They are from PBE0 with 1/ε∞ of exact exchange, in one snapshot of PET-MAD's zero-point and 300 K vibrations. The sheet is cut from the 2H crystal, as r²SCAN+rVV10 relaxes that. Its edges are the free sheet's in HSE06, each moved as spin–orbit coupling moves r²SCAN's. The code is our DFT code, but for the crystal, the spin–orbit shifts and the glass's ε∞, which are VASP's.", "check_against_measurements": {"summary": "This method failed its check, against 20 barriers for holes by photoemission on MoS₂ and WS₂ of one or more layers. A change of insulator was 1.31 eV off (root mean square), where 0.5 was allowed and predicting no change gives 1.28. The values were 1.0 eV off, and the worst, one each of TiO₂ and ZnO, 2.5 eV. Three changes of channel on silica were 0.95 eV off, against 0.57. Six conduction edges by internal photoemission were from 0.4 eV too low to 1.4 eV too high. These figures are from before hydrogen was tethered to the anions in the melt. The channel's gap, which the barrier for electrons subtracts, is unchecked, as are the density, the permittivity and the bonds.", "properties": {}}, "caveats": ["The barriers rest on the dipoles of the film's faces, which the potential and the assumed amount of hydrogen set, and the standard errors leave that out. The potential feels no long-range field, and nothing keeps a film unpolarised. So a stack's barriers are for the film's middle, between faces whose own can differ by 2 eV. An insulator that is grown on a sheet may meet it quite differently, and its screening of the sheet's gap isn't included.", "A stack has a gap if r²SCAN gives it over 0.3 eV at its one k-point. The others are averaged in, and the mean is unsound if they are the majority.", "By our own rule, a cell is partly crystallised if its cations' strongest Bragg peak is over half a perfect crystal's. Glassy ones have 0.15 to 0.4 of it, and some lie between.", "The hybrid's gaps of these glasses can miss those of real films by about 2 eV either way. Silica's is 9.9 eV against a measured 8.9 (Afanas'ev and Stesmans, 2000).", "The quick quench leaves defects in some films, such as molecules of water, or silicon with under four anions."], "this_stack": {"electron_barrier_ev": -0.241, "hole_barrier_ev": 1.797, "r2scan_gap_at_one_k_point_ev": 1.448}, "mean_of_all_stacks": {"electron_barrier_ev": 0.465, "hole_barrier_ev": 1.091, "percent_with_a_gap": 100.0}, "partly_crystallised": false, "strongest_bragg_peak_of_the_cations": 0.29, "closest_pair_across_without_hydrogen": {"atoms": "S–N", "angstrom": 2.95}, "hydrogens_on_no_anion": 0, "oxygens_with_two_or_more_hydrogens": 2, "quench_ps": 13.8, "structure_from_learned_potential": {"lattice_angstrom": [[11.0, 0.0, 0.0], [-5.5, 9.526, 0.0], [0.0, 0.0, 25.719]], "sites_fractional": [["Mo", 0.161, 0.6872, 0.0576], ["S", 0.8276, 0.3524, 0.9979], ["S", 0.8275, 0.353, 0.1186], ["Mo", 0.3278, 0.0184, 0.0584], ["S", 0.9929, 0.6859, 0.9977], ["S", 0.994, 0.6856, 0.1187], ["Mo", 0.1616, 0.1851, 0.0586], ["S", 0.8274, 0.8516, 0.9984], ["S", 0.8283, 0.8527, 0.1195], ["Mo", 0.3281, 0.5182, 0.0587], ["S", 0.9946, 0.1848, 0.9982], ["S", 0.9938, 0.1856, 0.1187], ["Mo", 0.4951, 0.8518, 0.0586], ["S", 0.1617, 0.5194, 0.9979], ["S", 0.1605, 0.5221, 0.1174], ["Mo", 0.4946, 0.3519, 0.0585], ["S", 0.1609, 0.0183, 0.9982], ["S", 0.1612, 0.0183, 0.119], ["Mo", 0.662, 0.685, 0.0592], ["S", 0.3281, 0.3518, 0.9981], ["S", 0.3284, 0.3516, 0.119], ["Mo", 0.8274, 0.0178, 0.0585], ["S", 0.4959, 0.6844, 0.9992], ["S", 0.4949, 0.6849, 0.1193], ["Mo", 0.6611, 0.185, 0.0582], ["S", 0.3296, 0.8532, 0.9974], ["S", 0.3276, 0.8524, 0.1187], ["Mo", 0.8266, 0.5189, 0.0584], ["S", 0.4941, 0.185, 0.9979], ["S", 0.4945, 0.1851, 0.1189], ["Mo", 0.9938, 0.852, 0.0586], ["S", 0.6605, 0.5189, 0.9981], ["S", 0.6603, 0.5179, 0.1191], ["Mo", 0.9941, 0.3524, 0.0582], ["S", 0.6615, 0.0179, 0.998], ["S", 0.6616, 0.0194, 0.1188], ["Nb", 0.9366, 0.6706, 0.7285], ["Ta", 0.5881, 0.8904, 0.4911], ["O", 0.3599, 0.3751, 0.5103], ["Ta", 0.2243, 0.048, 0.4532], ["O", 0.1846, 0.6317, 0.698], ["O", 0.5166, 0.7843, 0.4324], ["O", 0.4132, 0.8349, 0.6344], ["O", 0.6518, 0.1413, 0.6776], ["O", 0.1388, 0.1028, 0.7151], ["N", 0.1753, 0.1902, 0.4335], ["N", 0.8828, 0.4204, 0.5913], ["Ta", 0.864, 0.329, 0.7646], ["O", 0.9329, 0.5195, 0.7749], ["N", 0.3558, 0.2961, 0.6125], ["Ta", 0.5817, 0.7202, 0.3711], ["O", 0.9054, 0.1241, 0.4215], ["O", 0.6129, 0.8812, 0.2318], ["Ta", 0.57, 0.8489, 0.8403], ["N", 0.6603, 0.8474, 0.6708], ["O", 0.8508, 0.8162, 0.2637], ["Ta", 0.9027, 0.0738, 0.8074], ["Ta", 0.6778, 0.2221, 0.609], ["N", 0.4787, 0.1105, 0.5976], ["Ta", 0.6508, 0.7053, 0.6056], ["O", 0.1937, 0.4099, 0.8885], ["O", 0.8189, 0.8653, 0.5847], ["Ta", 0.112, 0.8151, 0.3649], ["O", 0.9286, 0.5827, 0.6694], ["N", 0.8533, 0.4745, 0.3307], ["O", 0.0024, 0.3998, 0.4215], ["O", 0.4107, 0.8521, 0.5223], ["O", 0.8422, 0.2754, 0.2384], ["N", 0.7061, 0.5864, 0.5742], ["Ta", 0.3843, 0.3794, 0.4363], ["O", 0.3589, 0.6971, 0.2287], ["Ta", 0.9105, 0.0635, 0.5667], ["Ta", 0.3534, 0.7113, 0.5743], ["O", 0.3781, 0.3384, 0.3582], ["Ta", 0.6009, 0.2273, 0.4648], ["O", 0.0885, 0.122, 0.819], ["N", 0.4543, 0.715, 0.8842], ["O", 0.2522, 0.5433, 0.5317], ["N", 0.5584, 0.276, 0.2907], ["O", 0.9191, 0.696, 0.3871], ["O", 0.7304, 0.3459, 0.4189], ["O", 0.6563, 0.5996, 0.3293], ["Ta", 0.8511, 0.6558, 0.2964], ["O", 0.9386, 0.2719, 0.8187], ["N", 0.0279, 0.9722, 0.3561], ["O", 0.9423, 0.3535, 0.697], ["O", 0.8155, 0.1115, 0.7454], ["O", 0.7717, 0.976, 0.8598], ["O", 0.7556, 0.6221, 0.7602], ["Ta", 0.9197, 0.517, 0.4056], ["Ta", 0.7069, 0.7505, 0.7299], ["Ta", 0.258, 0.208, 0.7738], ["N", 0.3093, 0.3888, 0.7794], ["Nb", 0.2623, 0.3979, 0.5695], ["O", 0.897, 0.562, 0.4792], ["Ta", 0.4993, 0.3797, 0.6663], ["O", 0.5843, 0.5798, 0.6771], ["O", 0.5733, 0.753, 0.7781], ["O", 0.6709, 0.2566, 0.7744], ["O", 0.3942, 0.9517, 0.7256], ["Ta", 0.0642, 0.2742, 0.4552], ["N", 0.7784, 0.5322, 0.2395], ["Nb", 0.0357, 0.4878, 0.6409], ["O", 0.027, 0.9202, 0.4683], ["Ta", 0.8026, 0.499, 0.5442], ["O", 0.1699, 0.6681, 0.6019], ["O", 0.0844, 0.0455, 0.5892], ["O", 0.9848, 0.1065, 0.262], ["O", 0.4132, 0.5773, 0.6051], ["Nb", 0.7555, 0.0419, 0.6725], ["O", 0.6523, 0.3675, 0.6479], ["N", 0.7689, 0.1089, 0.5951], ["O", 0.5657, 0.7653, 0.5498], ["O", 0.7894, 0.9817, 0.5045], ["O", 0.6057, 0.0621, 0.4644], ["O", 0.117, 0.8267, 0.7292], ["Ta", 0.4865, 0.0909, 0.7782], ["N", 0.1644, 0.3943, 0.2105], ["Ta", 0.5086, 0.4108, 0.3061], ["O", 0.9413, 0.0784, 0.6507], ["O", 0.2204, 0.0825, 0.2554], ["N", 0.8825, 0.8001, 0.6835], ["O", 0.1299, 0.3889, 0.6207], ["N", 0.1294, 0.6505, 0.3829], ["N", 0.5096, 0.9809, 0.8255], ["Nb", 0.3121, 0.1025, 0.59], ["Nb", 0.2082, 0.5329, 0.3703], ["Ta", 0.0412, 0.9718, 0.6629], ["O", 0.4297, 0.4564, 0.2498], ["O", 0.5379, 0.548, 0.4244], ["Ta", 0.2657, 0.817, 0.6788], ["N", 0.055, 0.2406, 0.528], ["O", 0.8508, 0.9087, 0.7696], ["O", 0.7564, 0.805, 0.4146], ["O", 0.4259, 0.2533, 0.7207], ["Ta", 0.927, 0.9622, 0.4178], ["N", 0.6563, 0.3085, 0.5308], ["O", 0.298, 0.0494, 0.5193], ["O", 0.6552, 0.8681, 0.33], ["Ta", 0.7516, 0.3669, 0.2719], ["Ta", 0.0345, 0.9663, 0.2825], ["Nb", 0.3019, 0.5251, 0.2581], ["O", 0.2033, 0.9405, 0.6395], ["O", 0.249, 0.4507, 0.4311], ["O", 0.4371, 0.2306, 0.444], ["O", 0.3634, 0.1378, 0.812], ["N", 0.2694, 0.9619, 0.4006], ["N", 0.0651, 0.7945, 0.2917], ["Ta", 0.0155, 0.2873, 0.2544], ["N", 0.3858, 0.6153, 0.3375], ["N", 0.1236, 0.4172, 0.3095], ["H", 0.6394, 0.8895, 0.2693], ["H", 0.6728, 0.8523, 0.2149], ["H", 0.2977, 0.0656, 0.2519], ["H", 0.4645, 0.7784, 0.2289], ["H", 0.2309, 0.3927, 0.857], ["H", 0.3475, 0.4932, 0.7809], ["H", 0.3749, 0.6286, 0.9006], ["H", 0.1004, 0.3874, 0.8785]]}, "structure_after_r2scan": {"lattice_angstrom": [[11.0, 0.0, 0.0], [-5.5, 9.526, 0.0], [0.0, 0.0, 25.719]], "sites_fractional": [["Mo", 0.1944, 0.7378, 0.0584], ["S", 0.8603, 0.4044, 0.9979], ["S", 0.8618, 0.4046, 0.1194], ["Mo", 0.3611, 0.0709, 0.0588], ["S", 0.0272, 0.7375, 0.998], ["S", 0.028, 0.738, 0.1195], ["Mo", 0.1942, 0.2375, 0.058], ["S", 0.8603, 0.9028, 0.9978], ["S", 0.8614, 0.9051, 0.1195], ["Mo", 0.3605, 0.5704, 0.0588], ["S", 0.0272, 0.2372, 0.997], ["S", 0.0256, 0.2354, 0.118], ["Mo", 0.5273, 0.904, 0.0588], ["S", 0.1949, 0.5714, 0.9975], ["S", 0.1932, 0.5708, 0.1188], ["Mo", 0.5274, 0.4043, 0.0591], ["S", 0.1947, 0.0706, 0.9977], ["S", 0.1943, 0.0716, 0.1191], ["Mo", 0.6945, 0.7372, 0.0592], ["S", 0.3618, 0.4047, 0.9978], ["S", 0.3596, 0.4033, 0.1194], ["Mo", 0.86, 0.07, 0.0578], ["S", 0.5283, 0.7372, 0.9988], ["S", 0.5273, 0.7371, 0.1198], ["Mo", 0.6944, 0.2375, 0.0588], ["S", 0.3613, 0.9045, 0.9979], ["S", 0.3604, 0.9039, 0.1196], ["Mo", 0.8609, 0.571, 0.0589], ["S", 0.5278, 0.238, 0.9983], ["S", 0.528, 0.2375, 0.1199], ["Mo", 0.0278, 0.9045, 0.0586], ["S", 0.6939, 0.5707, 0.9983], ["S", 0.6943, 0.5707, 0.1199], ["Mo", 0.0275, 0.4041, 0.0581], ["S", 0.6929, 0.0704, 0.9976], ["S", 0.6947, 0.0705, 0.1193], ["Nb", 0.9609, 0.6643, 0.7213], ["Ta", 0.5824, 0.8537, 0.4995], ["O", 0.3149, 0.3153, 0.5045], ["Ta", 0.2238, 0.034, 0.4442], ["O", 0.147, 0.6519, 0.696], ["O", 0.4859, 0.7518, 0.441], ["O", 0.4097, 0.7759, 0.6479], ["O", 0.6315, 0.1166, 0.6844], ["O", 0.1543, 0.1094, 0.7003], ["N", 0.1307, 0.1438, 0.4333], ["N", 0.8995, 0.4192, 0.5828], ["Ta", 0.8887, 0.339, 0.764], ["O", 0.9669, 0.5311, 0.7729], ["N", 0.3754, 0.2715, 0.5978], ["Ta", 0.5523, 0.7, 0.3782], ["O", 0.8774, 0.1038, 0.4217], ["O", 0.5979, 0.8944, 0.2438], ["Ta", 0.5888, 0.8599, 0.8344], ["N", 0.6782, 0.8529, 0.677], ["O", 0.8107, 0.7736, 0.2643], ["Ta", 0.9255, 0.0836, 0.807], ["Ta", 0.6219, 0.1626, 0.6119], ["N", 0.4286, 0.0276, 0.6075], ["Ta", 0.72, 0.7256, 0.6181], ["O", 0.2207, 0.4341, 0.8856], ["O", 0.8852, 0.8727, 0.5848], ["Ta", 0.0679, 0.7917, 0.3734], ["O", 0.8982, 0.5505, 0.6664], ["N", 0.8077, 0.431, 0.339], ["O", 0.9787, 0.3833, 0.4258], ["O", 0.4169, 0.8075, 0.5357], ["O", 0.8117, 0.254, 0.2426], ["N", 0.6917, 0.5597, 0.5853], ["Ta", 0.3676, 0.3616, 0.4332], ["O", 0.334, 0.6767, 0.2354], ["Ta", 0.9055, 0.0643, 0.5684], ["Ta", 0.3755, 0.6611, 0.5869], ["O", 0.359, 0.3363, 0.3568], ["Ta", 0.5603, 0.1749, 0.4709], ["O", 0.1094, 0.1187, 0.8083], ["N", 0.462, 0.7594, 0.8821], ["O", 0.2707, 0.5092, 0.5384], ["N", 0.512, 0.2319, 0.2961], ["O", 0.8586, 0.6504, 0.3872], ["O", 0.7038, 0.2933, 0.4292], ["O", 0.6157, 0.5794, 0.3361], ["Ta", 0.8056, 0.6225, 0.3074], ["O", 0.9632, 0.2773, 0.8188], ["N", 0.9735, 0.9371, 0.3532], ["O", 0.943, 0.3431, 0.6938], ["O", 0.8334, 0.1205, 0.7477], ["O", 0.7888, 0.981, 0.8576], ["O", 0.8019, 0.6379, 0.7642], ["Ta", 0.8748, 0.4831, 0.4117], ["Ta", 0.7221, 0.7415, 0.7373], ["Ta", 0.2759, 0.2119, 0.7602], ["N", 0.3138, 0.3883, 0.7701], ["Nb", 0.2392, 0.3379, 0.5723], ["O", 0.8403, 0.5271, 0.4833], ["Ta", 0.5148, 0.4025, 0.6488], ["O", 0.6092, 0.5882, 0.6826], ["O", 0.5807, 0.7258, 0.7841], ["O", 0.6981, 0.2758, 0.7683], ["O", 0.3731, 0.9576, 0.7116], ["Ta", 0.0374, 0.2529, 0.454], ["N", 0.6968, 0.4817, 0.2548], ["Nb", 0.0332, 0.4789, 0.6356], ["O", 0.0316, 0.8706, 0.4501], ["Ta", 0.7676, 0.456, 0.55], ["O", 0.1867, 0.6479, 0.6005], ["O", 0.1207, 0.0985, 0.5814], ["O", 0.9635, 0.0852, 0.2623], ["O", 0.4059, 0.5081, 0.6168], ["Nb", 0.7666, 0.0421, 0.6779], ["O", 0.6461, 0.3395, 0.6362], ["N", 0.7502, 0.0899, 0.5979], ["O", 0.5883, 0.7482, 0.566], ["O", 0.7906, 0.957, 0.5103], ["O", 0.5882, 0.0215, 0.4758], ["O", 0.1089, 0.8548, 0.7078], ["Ta", 0.5151, 0.1015, 0.7572], ["N", 0.1265, 0.3858, 0.2175], ["Ta", 0.4866, 0.3908, 0.3012], ["O", 0.941, 0.0687, 0.6477], ["O", 0.177, 0.0206, 0.2535], ["N", 0.8705, 0.7803, 0.676], ["O", 0.1209, 0.3666, 0.621], ["N", 0.085, 0.6298, 0.3934], ["N", 0.5369, 0.9831, 0.8002], ["Nb", 0.305, 0.0806, 0.5768], ["Nb", 0.1731, 0.5177, 0.3757], ["Ta", 0.0404, 0.9542, 0.6572], ["O", 0.3926, 0.4316, 0.2503], ["O", 0.5215, 0.5312, 0.4323], ["Ta", 0.2682, 0.8243, 0.6621], ["N", 0.0248, 0.2301, 0.5269], ["O", 0.8645, 0.9148, 0.7652], ["O", 0.7318, 0.8036, 0.4216], ["O", 0.4391, 0.2799, 0.7039], ["Ta", 0.9153, 0.9501, 0.4203], ["N", 0.6173, 0.2605, 0.5368], ["O", 0.3319, 0.0357, 0.5058], ["O", 0.6249, 0.8435, 0.3333], ["Ta", 0.705, 0.3241, 0.2799], ["Ta", 0.9908, 0.9292, 0.2799], ["Nb", 0.2734, 0.5122, 0.2646], ["O", 0.1648, 0.9052, 0.6158], ["O", 0.2216, 0.4192, 0.4293], ["O", 0.4248, 0.2163, 0.4351], ["O", 0.3946, 0.1509, 0.7931], ["N", 0.2505, 0.9554, 0.3854], ["N", 0.0167, 0.7525, 0.301], ["Ta", 0.9845, 0.2674, 0.2611], ["N", 0.355, 0.6049, 0.3457], ["N", 0.087, 0.3967, 0.3177], ["H", 0.6137, 0.8701, 0.2859], ["H", 0.6571, 0.8813, 0.2189], ["H", 0.2584, 0.0095, 0.2548], ["H", 0.4995, 0.8231, 0.2342], ["H", 0.2606, 0.4126, 0.8559], ["H", 0.3624, 0.494, 0.7727], ["H", 0.3774, 0.6782, 0.8989], ["H", 0.1255, 0.4023, 0.8746]]}, "definitions": "The barrier for holes is the channel's valence edge less the insulator's, and that for electrons is the insulator's conduction edge less the channel's. By our own rule, the glass's valence edge passes over one filled level for every 20 anions, which in oxides usually puts it 0.2 to 0.7 eV under the highest, and with nitrogen can put it further. Its conduction edge passes over up to as many empty levels that are spread over fewer than ten atoms.", "run_times": ["r²SCAN and HSE06 on the channel in our DFT code, 2 runs (3 to 12 atoms): 8 to 30 s each on 16 vCPUs (AMD EPYC, Intel Xeon).", "melt, quench and vibrations of the glass with PET-MAD, 6 runs (95 atoms): 1,629 to 1,989 s each on 4 vCPUs (AMD EPYC).", "r²SCAN relaxation of the glass in our DFT code, 6 runs (95 atoms): 158 to 408 s each on 16 vCPUs (AMD EPYC, Intel Xeon).", "levels of the glass in our DFT code, once with HSE06 and twice with dielectric-dependent PBE0, 6 runs (95 atoms): 181 to 330 s each on 16 vCPUs (AMD EPYC, Intel Xeon).", "melt and quench of the film with PET-MAD, 16 runs (123 atoms): 749 to 2,502 s each on 4 vCPUs (AMD EPYC, Intel Xeon).", "relaxation of the sheet on the film with PET-MAD and D3, 16 runs (159 atoms): 162 to 1,075 s each on 4 vCPUs (AMD EPYC, Intel Xeon).", "r²SCAN+rVV10 relaxation of the stack in our DFT code, 16 runs (159 atoms): 79 to 148 s each on 16 vCPUs (AMD EPYC, Intel Xeon)."]}